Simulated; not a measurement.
{"formula": "La2Be2O5", "space_group": "C2/c", "property": "Bader charges", "method": {"name": "r²SCAN, with Bader's analysis of the density", "program": "our DFT code", "known_error": "In our tests on over 100 crystals, our DFT code's and VASP's mean charges of an element differed by 0.01 e in the median, and by about 0.3 e at most, in perchlorates, where our DFT code's match a calculation with all the electrons."}, "notes": ["Sites are numbered by element in the order of the structure's list, and are given only where an element's atoms differ by 0.05 e or more.", "A Bader charge is not an oxidation state: in a salt it's usually smaller, and in an alloy it also counts how the atoms share the space.", "Our own script averages the atoms' charges, and gives any maximum of the density on a bond between two like atoms of a non-metal or metalloid to those atoms.", "The remaining notes are on the crystal's structure and ground state.", "The gap in r²SCAN is typically 20 to 30% too narrow, by our tests."], "values": {"mean_charges_e": {"La": 2.14, "Be": 1.75, "O": -1.56}, "charges_of_unlike_sites_e": {"O1": -1.6, "O2": -1.59, "O3": -1.58, "O4": -1.51}, "mean_basin_volumes_Å3": {"La": 17.4, "Be": 1.4, "O": 13.1}}, "structure": {"cell": {"a": 7.533, "b": 7.35, "c": 7.432, "beta": 91.55}, "sites": [["La", "8f", 0.2369, 0.4646, 0.6957], ["Be", "8f", 0.0306, 0.2175, 0.9696], ["O", "4a", 0, 0, 0], ["O", "4c", 0.25, 0.25, 0], ["O", "4e", 0, 0.7492, 0.25], ["O", "8f", 0.0982, 0.3434, 0.4167]], "relaxed_in": "r²SCAN", "starting_structure": "a calculated one from the Materials Project"}, "ground_state": {"method": "r²SCAN", "program": "our DFT code", "energy_above_hull_meV_per_atom": 10, "magnetic_order": "none"}, "run_times": {"this_property": ["Our DFT code, r²SCAN single point with Bader charges (18 atoms, 192 k-points): 8 s on 16 vCPUs (AMD EPYC)."]}}